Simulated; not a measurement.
{"formula": "Sr2GaSn3", "space_group": "Cm", "property": "Bader charges", "method": {"name": "r²SCAN, with Bader's analysis of the density", "program": "our DFT code", "known_error": "In our tests on over 100 crystals, our DFT code's and VASP's mean charges of an element differed by 0.01 e in the median, and by about 0.3 e at most, in perchlorates, where our DFT code's match a calculation with all the electrons."}, "notes": ["Sites are numbered by element in the order of the structure's list, and are given only where an element's atoms differ by 0.05 e or more.", "A Bader charge is not an oxidation state: in a salt it's usually smaller, and in an alloy it also counts how the atoms share the space.", "Our own script averages the atoms' charges, and gives any maximum of the density on a bond between two like atoms of a non-metal or metalloid to those atoms.", "Electrons between the atoms, as in an electride, count as an atom's unless the density has a maximum there.", "The values leave out spin–orbit coupling."], "structure": {"cell": {"a": 12.574, "b": 4.517, "c": 8.755, "beta": 133.45}, "sites": [["Sr", "2a", 0, 0, 0], ["Sr", "2a", 0.4361, 0, 0.5337], ["Ga", "2a", 0.0616, 0, 0.4255], ["Sn", "2a", 0.2429, 0, 0.8615], ["Sn", "2a", 0.6966, 0, 0.4562], ["Sn", "2a", 0.7473, 0, 0.088]], "relaxed_in": "r²SCAN", "starting_structure": "a calculated one from the Alexandria database"}, "values": {"mean_charges_e": {"Sr": 1.35, "Ga": -0.38, "Sn": -0.77}, "charges_of_unlike_sites_e": {"Sn1": -0.6, "Sn2": -0.9, "Sn3": -0.82}, "mean_basin_volumes_Å3": {"Sr": 21.4, "Ga": 23.5, "Sn": 38.1}}, "ground_state": {"method": "r²SCAN", "program": "our DFT code", "energy_above_hull_meV_per_atom": 76, "magnetic_order": "none"}, "run_times": {"this_property": ["Our DFT code, r²SCAN single point with Bader charges (6 atoms, 540 k-points): 62 s on 4 vCPUs (AMD EPYC)."]}}